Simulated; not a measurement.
{"formula": "Li4BiSc3S8", "space_group": "R-3m", "property": "spin–orbit splittings at the band edges", "method": {"name": "r²SCAN with spin–orbit coupling", "program": "dft", "known_error": "In our tests on 11 semiconductors with no atom heavier than tellurium, r²SCAN's split-off energies were typically 5% under the measured ones (in Carrier and Wei, arXiv:cond-mat/0403409), while its gaps are usually too narrow, and its spin splittings have had only one test against measurement (Sakano et al., arXiv:1205.3005)."}, "notes": ["The bands, and so the gap, were made self-consistent with spin–orbit coupling, with no atom moved.", "The crystal has an inversion, which with time reversal keeps every level twofold, so no band's spins are split.", "Coordinates of k are in the reciprocal axes of the conventional cell."], "caution": "The crystal's structure or ground state is in some doubt; see the notes after the results.", "values": {"r²SCAN_gap_without_the_coupling_eV": 1.78, "r²SCAN_gap_with_the_coupling_eV": 1.75, "valence_top_at": "zone-boundary point k = (0, 0.5, 1)", "conduction_bottom_at": "Γ", "valence_spin_splitting_meV": 0, "valence_spin_splitting_coefficient_α_eV_Å": 0, "conduction_spin_splitting_meV": 0, "conduction_spin_splitting_coefficient_α_eV_Å": 0}, "structure": {"cell": {"a": 7.554, "c": 18.369}, "sites": [["Li", "3a", 0, 0, 0], ["Li", "9e", 0.5, 0, 0], ["Bi", "3b", 0, 0, 0.5], ["Sc", "9d", 0.5, 0, 0.5], ["S", "6c", 0, 0, 0.2457], ["S", "18h", 0.1581, 0.8419, 0.0849]], "relaxed_in": "r²SCAN", "starting_structure": "a calculated one from the Alexandria database"}, "ground_state": {"method": "r²SCAN", "program": "dft", "energy_above_hull_meV_per_atom": 21, "magnetic_order": "none"}, "notes_on_the_results": {"notes": ["Without the coupling, the conduction edge at Γ has three levels within 232 meV. With it, the second pair of levels there lies 2.5 meV higher than the first, and the third 236 meV higher. The closest fit to one threefold level has a split-off energy of 3.9 meV. That doesn't count as a value, since unrelated levels can fit so small an energy by chance.", "Without the coupling, the valence edge isn't a threefold level that lies clear of the other bands, so it gets no split-off energy.", "The remaining notes are on the crystal's structure and ground state.", "Spin–orbit coupling narrows the gap in r²SCAN little, if at all. In our tests on such compounds of Pb, Bi or Po, that gap was typically 20 to 30% narrower than HSE06's, which may itself be too wide."]}, "run_times": {"this_property": ["r²SCAN+SOC single point with band energies (16 atoms, 3×3×3 k-mesh, with a search for the band edges over many further k-points): 7 s on 16 vCPUs (Intel Xeon)."]}}